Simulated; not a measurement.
{"guest": "H", "face": "C54-TiSi₂(111)", "about": "H in place of Si, from the face inwards. That bears on whether it gathers at the face of a growing film of TiSi2, or is buried in it. The face was cut from the crystal with a = 4.81, b = 8.27, c = 8.54 Å, with Si outermost.", "method": "Plane-wave PAW DFT in VASP 6.6.1, with its usual datasets at 450 eV. rev-vdW-DF2 made the structures, from the proposals of the learned potential PET-MAD. RPBE, BEEF-vdW and r²SCAN+rVV10 are single points on those, with all lengths scaled to each one's own lattice. The face is an ideal one, in a small cell with no other defect, and energies are electronic unless they say otherwise. The slab is Ti18Si36, 10.6 Å thick with its lowest 15 atoms held, in a cell of 0.68 nm² by 24.4 Å. Its k-mesh is 3×2 shifted for structures and 5×4 shifted for energies, which are extrapolated from a Gaussian smearing of 0.2 eV, and have a dipole correction. The slab's runs have no spin, and each state was tested for a magnet from one start in rev-vdW-DF2. As the clean slab relaxed, an atom moved by 1.07 Å from the ideal cut. Against rev-vdW-DF2's, lengths are +0.7% in RPBE, -0.1% in BEEF-vdW, -0.4% in r²SCAN+rVV10. The guest is counted from ½ H2, in the gas, and the atom that it replaces from solid Si, which needn't be in equilibrium with this compound.", "search": "One Si atom was replaced in each of 4 of its planes. At each site, PET-MAD relaxed 32 starts up to 1.5 Å off the site, and DFT the lowest one or two that stayed within 2.4 Å of it and left the other atoms on theirs. Any structure in which whole planes of the film had slid was set aside, even if lower, since these values are for the unfaulted film. The guest may be lower between the atoms, on top of the face, or where a neighbour has filled the site, none of which is sought here, and nor is any barrier.", "known_errors": ["Our check against measurements, mostly quoted ones, had only lone atoms in pure metals, with no halogen and only two on a lattice site. It added the interstitials' zero-point energies. For the deepest H's energy against the enthalpy of solution in the bulk, in 14 cases (H), rev-vdW-DF2 was off by a mean 0.11 eV (24% of their mean size), and by 21% in the changes between them, which met our mark. The first figure is 42% in RPBE, 52% in BEEF-vdW and 23% in r²SCAN+rVV10. For the face's state against the deepest, beside the enthalpy of segregation, in 15 cases (C, S, Si and H), rev-vdW-DF2 was off by a mean 0.29 eV (23% of their mean size), and by 56% in the changes between them, which missed our mark. The first figure is 25% in RPBE, 25% in BEEF-vdW and 30% in r²SCAN+rVV10. Those on a lattice site were off by 0.70 eV (50%) and 0.75 eV (79%), against measurements that we had marked beforehand as weak.", "In random samples, the differences between a case's states and tops moved by a mean 0.01 eV (1% of their mean size) and at most 0.10 eV, in 174 cases, with two more k-points each way in rev-vdW-DF2. Lone atoms' formation energies then moved by a mean 0.01 eV (1% of their mean size) and at most 0.14 eV, in 171 cases. The Bader charges' grid wasn't tested.", "Our DFT code, a second code with its own datasets, differed on the energies between states and tops by a mean 0.02 eV (1% of their mean size) and at most 0.14 eV, in 122 cases, and in r²SCAN+rVV10 by a mean 0.02 eV (1% of their mean size) and at most 0.15 eV, in 122 cases. It didn't repeat the formation energies.", "On lattice sites, a larger slab moved those differences in rev-vdW-DF2 by a mean 0.11 eV (13% of their mean size) and at most 0.53 eV, in 18 cases, and the formation energies by a mean 0.09 eV (5% of their mean size) and at most 0.59 eV, in 20 cases.", "Between the atoms, a larger slab moved those differences in rev-vdW-DF2 by a mean 0.08 eV (4% of their mean size) and at most 0.37 eV, in 9 cases, and the formation energies by a mean 0.05 eV (4% of their mean size) and at most 0.20 eV, in 9 cases.", "With three times the starts, on the same potential, 1 of 119 states and 1 of 15 tops were new or over 0.05 eV lower."], "sites": [{"site_under_the_outermost_atoms_Å": 0.0, "the_guest_lies": "at the side of the vacancy, whose own cost these energies include", "formation_energy_eV": {"rev-vdW-DF2": 0.13, "RPBE": 0.16, "BEEF-vdW": 0.19, "r²SCAN+rVV10": 0.03, "range": "0.16 eV, 125% of their mean size", "signs": "too near zero to tell"}, "energy_over_that_at_4.4_Å_eV": {"rev-vdW-DF2": -1.74, "RPBE": -1.75, "BEEF-vdW": -1.91, "r²SCAN+rVV10": -1.85, "range": "0.17 eV, 9% of their mean size", "signs": "agree"}, "in_rev-vdW-DF2": {"move_off_the_site_Å": 1.68, "height_over_the_clean_face's_outermost_atoms_Å": 0.45, "nearest_neighbours_Å": {"Si": [1.63], "Ti": [1.98]}, "bader_charge_e": -0.6, "largest_move_of_a_film_atom_Å": 0.28, "it_and_its_neighbours_Å": "H 0.00 0.00 0.45; Si 0.90 0.77 -0.67; Ti -1.39 -0.17 -0.95"}}, {"site_under_the_outermost_atoms_Å": 0.6, "the_guest_lies": "at the side of the vacancy, whose own cost these energies include", "formation_energy_eV": {"rev-vdW-DF2": 0.87, "RPBE": 0.91, "BEEF-vdW": 0.91, "r²SCAN+rVV10": 0.81, "range": "0.10 eV, 11% of their mean size", "signs": "agree"}, "energy_over_that_at_4.4_Å_eV": {"rev-vdW-DF2": -1.01, "RPBE": -1.0, "BEEF-vdW": -1.18, "r²SCAN+rVV10": -1.07, "range": "0.18 eV, 17% of their mean size", "signs": "agree"}, "in_rev-vdW-DF2": {"move_off_the_site_Å": 1.18, "height_over_the_clean_face's_outermost_atoms_Å": -0.54, "nearest_neighbours_Å": {"Ti": [1.86, 1.93]}, "bader_charge_e": -0.52, "largest_move_of_a_film_atom_Å": 0.19, "it_and_its_neighbours_Å": "H 0.00 0.00 -0.54; Ti -0.48 1.30 -1.78; Ti -1.13 -1.51 -0.94"}}, {"site_under_the_outermost_atoms_Å": 3.1, "the_guest_lies": "at the side of the vacancy, whose own cost these energies include", "formation_energy_eV": {"rev-vdW-DF2": 1.49, "RPBE": 1.55, "BEEF-vdW": 1.66, "r²SCAN+rVV10": 1.4, "range": "0.26 eV, 17% of their mean size", "signs": "agree"}, "energy_over_that_at_4.4_Å_eV": {"rev-vdW-DF2": -0.38, "RPBE": -0.37, "BEEF-vdW": -0.44, "r²SCAN+rVV10": -0.48, "range": "0.11 eV, 26% of their mean size", "signs": "agree"}, "in_rev-vdW-DF2": {"move_off_the_site_Å": 1.13, "height_over_the_clean_face's_outermost_atoms_Å": -4.17, "nearest_neighbours_Å": {"Ti": [1.86, 1.9], "Si": [2.16]}, "bader_charge_e": -0.44, "largest_move_of_a_film_atom_Å": 1.04, "it_and_its_neighbours_Å": "H 0.00 0.00 -4.17; Ti 0.42 1.09 -5.62; Ti -0.43 -1.78 -4.68; Si 1.94 -0.93 -4.38"}}, {"site_under_the_outermost_atoms_Å": 4.4, "the_guest_lies": "at the side of the vacancy, whose own cost these energies include", "formation_energy_eV": {"rev-vdW-DF2": 1.87, "RPBE": 1.92, "BEEF-vdW": 2.09, "r²SCAN+rVV10": 1.88, "range": "0.22 eV, 11% of their mean size", "signs": "agree"}, "in_rev-vdW-DF2": {"move_off_the_site_Å": 1.17, "height_over_the_clean_face's_outermost_atoms_Å": -5.09, "nearest_neighbours_Å": {"Ti": [1.9, 1.92], "Si": [1.95]}, "bader_charge_e": -0.47, "largest_move_of_a_film_atom_Å": 0.3, "it_and_its_neighbours_Å": "H 0.00 0.00 -5.09; Ti 0.68 1.73 -4.70; Ti 1.36 -1.25 -5.62; Si -0.17 0.73 -6.89"}}], "run_times": ["rev-vdW-DF2 single points on a crystal at several volumes in VASP, 2 runs (2 to 6 atoms): 395 to 784 s each on 16 vCPUs (AMD EPYC).", "RPBE single points on a crystal at several volumes in VASP, 2 runs (2 to 6 atoms): 23 to 281 s each on 16 vCPUs (AMD EPYC).", "BEEF-vdW single points on a crystal at several volumes in VASP, 2 runs (2 to 6 atoms): 395 to 917 s each on 16 vCPUs (AMD EPYC).", "r²SCAN+rVV10 single points on a crystal at several volumes in VASP, 2 runs (2 to 6 atoms): 367 to 1,004 s each on 16 vCPUs (AMD EPYC).", "a search with the learned potential PET-MAD, 5 runs (54 atoms): 39 to 59 s each on 16 vCPUs (AMD EPYC, Intel Xeon).", "rev-vdW-DF2 relaxation of a slab in VASP, with the learned potential PET-MAD choosing the steps, 10 runs (54 atoms): 352 to 732 s each on 16 vCPUs (AMD EPYC, Intel Xeon).", "rev-vdW-DF2 single point on a slab in VASP, with Bader's charges by critic2, 7 runs (54 atoms): 541 to 780 s each on 16 vCPUs (AMD EPYC, Intel Xeon).", "RPBE, BEEF-vdW and r²SCAN+rVV10 single points on a slab in VASP, 5 runs (54 atoms): 1,650 to 4,108 s each on 16 vCPUs (AMD EPYC, Intel Xeon).", "rev-vdW-DF2 test for spin in VASP, 5 runs (54 atoms): 719 to 1,102 s each on 16 vCPUs (AMD EPYC, Intel Xeon).", "rev-vdW-DF2 relaxation of a molecule, and its single points in four functionals, in VASP (2 atoms): 132 s on 16 vCPUs (AMD EPYC)."]}